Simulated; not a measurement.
{"formula": "La8CoAu2", "space_group": "C2/m", "property": "magnetic ground state among collinear orders", "method": {"name": "r²SCAN", "program": "dft", "known_error": "On metals of V to Ni other than oxides and halides in our tests, it told rightly whether a magnet has a net moment or is an antiferromagnet in 82 of 96, made strong magnets' net moments 14% too large on average, and gave moments to 13 of 22 that have no magnetic order. Its competing phases and elements may have used any of our builds. Put on one zero, their energies agreed within 0.13 meV per atom in nine of ten, but about one magnetic run in fifty ended in another state."}, "notes": ["The moments are spins alone, and a site's is that within a sphere whose radius is about 0.4 of its atom's shortest bond.", "A label such as La2 counts that element's sites, in the structure's order.", "The values with spin–orbit coupling rest on a further run, with no atom moved and the spins started along c. All the others leave it out.", "r²SCAN puts the magnetic metals Cr, Fe and Co too low in energy beside many of their compounds, so one that has been made can seem unstable, most of all where that element is among its competing phases.", "Plain r²SCAN's moments in the antiferromagnetic metals that we tested were about right where the measured ones are large, but 1 to 2 μB too high where those are about 2 μB or less. Plain r²SCAN also gives moments, small or large, to many metals that have no magnetic order."], "caution": "Some of these results are doubtful; see the notes after them.", "structure": {"cell": {"a": 19.161, "b": 5.24, "c": 7.041, "beta": 109.35}, "sites": [["La", "4i", 0.0885, 0, 0.4603], ["La", "4i", 0.1675, 0, 1.0045], ["La", "4i", 0.2987, 0, 0.6654], ["La", "4i", 0.4788, 0, 0.1982], ["Co", "2a", 0, 0, 0], ["Au", "4i", 0.3294, 0, 0.2638]], "relaxed_in": "r²SCAN", "starting_structure": "a guess, made by putting other elements into a known structure and scaling its cell"}, "values": {"magnetic_order": "antiferromagnetic", "kind_of_order_is_decided_in_this_method": true, "net_moment_μB_per_formula_unit": 0.0, "site_moments_μB": {"La2": [0.03, -0.03], "La4": [0.06, -0.06], "Co": [1.59, -1.59]}, "with_spin_orbit": {"sizes_of_spin_moments_μB": {"Co": 1.58}}, "without_it_on_the_same_k_points": {"sizes_of_spin_moments_μB": {"Co": 1.59}}, "list_of_orders": [{"order": "the ground state's order (spins opposed in none of the Co–Co pairs at 5.23 Å, none at 7.06 Å and all at 9.89 Å)", "energy_meV_per_magnetic_atom": -4.2}, {"order": "parallel spins", "energy_meV_per_magnetic_atom": 0}, {"order": "spins opposed in all of the Co–Co pairs at 5.23 Å, none at 7.06 Å and half at 9.89 Å", "energy_meV_per_magnetic_atom": 10.0}, {"order": "spins opposed in half of the Co–Co pairs at 5.23 Å, half at 7.06 Å and 3/4 at 9.89 Å", "energy_meV_per_magnetic_atom": 11.7}]}, "ground_state": {"method": "r²SCAN", "program": "dft", "energy_above_hull_meV_per_atom": 44}, "notes_on_the_results": {"notes": ["By their coarse meshes of k-points, the list's energies can be several meV off.", "Spins are parallel out to 8.78 Å, and opposed in all of the Co–Co pairs at 9.93 Å and in all at 10.17 Å. The spins form alternating (100) layers, 9.0 Å apart.", "This is the lowest state found from eight collinear starts. The list's distances and energies, per Co, are from rougher runs with fewer k-points, on the structure relaxed from parallel spins. With the two compared states relaxed and with the full k-points, this state lies 8.7 meV per Co below parallel spins. The list leaves out further states, from +14.5 up."]}}